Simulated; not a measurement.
{"formula": "Ti2WSn", "space_group": "P4/mmm", "property": "relaxed structure and formation energy", "method": {"name": "r²SCAN", "program": "our DFT code", "known_error": "On alloys and other crystals with few anions or none in our tests, it missed measured formation enthalpies by 0.05 eV per atom and volumes by 1.5% on average. Its competing phases and elements may have used any of our builds. Put on one zero, their energies agreed within 0.13 meV per atom in nine of ten, but about one magnetic run in fifty ended in another state."}, "notes": ["A learned potential took the relaxation's first steps, and DFT finished it. No distortion of lower symmetry was looked for, except any that an order of spins or orbitals brings, so the crystal may be unstable against one.", "The values with spin–orbit coupling rest on a further run, with no atom moved. All the others leave it out. In our tests on six compounds, our DFT code and VASP differed by 0.01 eV per atom on average in the coupling's effect on the formation energy.", "The hull is built from a list of measured and predicted phases of these elements, in the same method. Most of those were relaxed by a learned potential and then loosely by DFT, which in a few left the potential's cell as it was.", "In our tests the cohesive energies of 22 transition metals missed by 0.4 eV per atom on average, and a compound carries its elements' errors in proportion.", "The states at the Fermi level are averaged over about 0.1 eV.", "The formation energy is relative to ω-Ti (lower in r²SCAN than its usual form), bcc W and grey Sn.", "Our list of phases has no other structure of this formula, so none was compared.", "r²SCAN puts grey tin, the reference for Sn, about 0.1 eV per atom too far below white tin, the metal (against the real difference in Mehl et al., arXiv:2010.07168). So a metal's formation energy can be about 0.1 eV too high for each Sn atom, as our fit to measured intermetallics also finds, with a wide scatter. That changes its energy above the hull only where elemental Sn is a competing phase."], "values": {"formation_energy_eV_per_atom": -0.22, "energy_above_hull_meV_per_atom": 73, "cohesive_energy_eV_per_atom": 5.37, "band_gap_eV": 0.0, "states_at_fermi_level_per_eV_per_atom": 0.37, "unenhanced_sommerfeld_coefficient_mJ_per_K2_per_mol_of_atoms": 0.87, "density_g_per_cm3": 9.7, "volume_Å3_per_atom": 17.04, "magnetic_order": "none", "formation_energy_with_spin_orbit_eV_per_atom": -0.208, "band_gap_with_spin_orbit_eV": 0.0, "states_at_fermi_level_with_spin_orbit_per_eV_per_atom": 0.36, "dimensions_of_bonding": 3, "is_polar": false, "nearest_neighbours_Å": {"Ti–Sn": 2.82, "Ti–W": 2.82}, "neighbours": {"Ti": "4 W at 2.82 Å, 4 Sn at 2.82 Å and 6 Ti (4 at 3.13 and 2 at 3.48 Å)", "W": "8 Ti at 2.82 Å, 4 Sn at 3.13 Å and 2 W at 3.48 Å", "Sn": "8 Ti at 2.82 Å and 4 W at 3.13 Å"}, "shortest_distances_of_other_pairs_Å": {"Sn–Sn": 3.48}, "lowest_mixture_of_other_formulas": [{"formula": "Ti2Sn", "space_group": "P6_3/mmc", "share_of_atoms": 0.429, "formation_energy_eV_per_atom": -0.382, "structure_is_from": "the Materials Project"}, {"formula": "Ti5Sn3", "space_group": "P6_3/mcm", "share_of_atoms": 0.286, "formation_energy_eV_per_atom": -0.388, "structure_is_from": "the Materials Project"}, {"formula": "TiW7", "space_group": "P4/mmm", "share_of_atoms": 0.286, "formation_energy_eV_per_atom": -0.065, "structure_is_from": "OQMD"}], "energy_above_that_mixture_meV_per_atom": 73}, "structure": {"cell": {"a": 4.426, "c": 3.48}, "sites": [["Ti", "2e", 0, 0.5, 0.5], ["W", "1a", 0, 0, 0], ["Sn", "1c", 0.5, 0.5, 0]], "relaxed_in": "r²SCAN", "before_relaxation": {"source": "a calculated one from the Alexandria database", "space_group": "P4/mmm", "cell": {"a": 4.443, "c": 3.483}, "sites": [["Ti", "2e", 0, 0.5, 0.5], ["W", "1a", 0, 0, 0], ["Sn", "1c", 0.5, 0.5, 0]]}}, "notes_on_the_results": {"notes": ["No lower state came from starting with parallel spins."]}, "run_times": {"relaxation_and_ground_state": ["The learned potential PET-MAD, first guess at the structure, which DFT may not use (4 atoms): 11 s on 4 vCPUs (Intel Xeon).", "Our DFT code, r²SCAN single point, 4 runs (4 atoms): from 5 s (448 k-points, light settings) to 8 s (448 k-points, spin-polarised, light settings) on 4 vCPUs, summing to 26 s.", "Our DFT code, r²SCAN relaxation (4 atoms, 504 k-points, 5 steps): 9 s on 4 vCPUs (Intel Xeon).", "Our DFT code, r²SCAN relaxation (4 atoms, 3,146 k-points, 4 steps): 9 s on 16 vCPUs (AMD EPYC).", "Our DFT code, r²SCAN single point with band energies (4 atoms, 686 k-points, bands at 291 k-points): 10 s on 4 vCPUs (AMD EPYC).", "Our DFT code, r²SCAN single point with density of states (4 atoms, 2,000 k-points): 14 s on 4 vCPUs (AMD EPYC).", "Our DFT code, r²SCAN+SOC single point with density of states (4 atoms, 2,000 k-points): 13 s on 16 vCPUs (Intel Xeon).", "Together these used 11 vCPU-minutes."]}}